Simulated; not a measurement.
{"fragment": "CC(O)CC(CF2)O", "formula": "C5O2F2", "face": "θ-CuAl₂(001)", "about": "Part of a network of reactions for the thermal atomic layer deposition of CuAl2 on itself. The slab was cut from the crystal at rev-vdW-DF2's lattice (a = 6.044, c = 4.870 Å), and is 7.1 Å thick, with its lowest 55% of atoms held and Al outermost. In rev-vdW-DF2 it had the lowest surface energy of 29 endings of 9 low-index faces that aren't polar, each in its smallest cell, at chemical potentials midway between those of the film's equilibria with its two neighbouring solids. In rev-vdW-DF2's tests of this slab with Cl, CO and an adatom, a finer k-mesh than the energies' moved an energy of adsorption by up to 0.07 eV (5.8%), a wider cell (where the site was the same) by 0.02 eV (1.8%), and more held layers by 0.10 eV (8.0%), where the percentages are of those energies' mean size. The film is taken to be this form of the crystal, though it may grow in another, or be amorphous.", "method": "Plane-wave PAW DFT. rev-vdW-DF2 made the structures and vibrations, from starts that learned potentials proposed, and r²SCAN+rVV10, optB88-vdW and RPBE are single points on those structures. optB88-vdW is close kin to rev-vdW-DF2, so their agreement shows little, and RPBE has no dispersion, so it binds large fragments too weakly. A star marks what is adsorbed. Each fragment is alone in its cell on a clean face, where a film that grows is crowded and rough. Energies are electronic, with no zero-point energy unless they say so. The slab is Al64Cu24, with its lowest 48 atoms held, in a cell of 1.46 nm² by 25 Å, with a dipole correction. Its k-mesh is 3×3 for structures and 3×3 for energies, which are extrapolated from a Gaussian smearing of 0.2 eV. Each energy had a search for lower electronic states. rev-vdW-DF2's also tested for a magnet, and the other methods have spin only where it found one. Free molecules and solids were relaxed in rev-vdW-DF2 too, in cells and meshes of their own, and each method has one cutoff for them and the slab. Atoms count as bonded within 1.22 times the sum of their covalent radii plus 0.1 Å, and hollows of different stacking aren't told apart. Wavenumbers are with the slab held still, so by the reduced mass the stretch of a bond to one of its atoms is too low, by up to about half where that atom is much the lighter.", "search": "The learned potential PET-MAD relaxed 112 starts, which were made by docking it at random sites. It then tried 96 changes to the lowest. Another learned potential relaxed 144 more starts. DFT relaxed 4 of the proposed structures.", "known_errors": ["Against 9 binding energies of H, O and small molecules on Ru, Rh and Ir, derived from measurements, the mean absolute error was 0.33 eV (29% of the mean size) in rev-vdW-DF2, 0.49 (43%) in r²SCAN+rVV10, 0.33 (29%) in optB88-vdW and 0.29 (25%) in RPBE. In rev-vdW-DF2, all of them were too strong. RPBE's error is mostly that of NH₃ and two alkanes, which it binds too weakly or not at all. In rev-vdW-DF2, 7 differences between them of over 0.2 eV (0.61 on average) were 25% off, and 100% had the right sign. So rev-vdW-DF2 missed our pass mark (0.2 eV and 25%, with differences under 50% off and 85% right in sign). Trends between faces are barely tested. No measured case had a halogen, a precursor or a large ligand, or was on Mo or a compound.", "A random 75 early fragments were searched again, about three times as hard and from another seed. In rev-vdW-DF2 that found a state over 0.1 eV lower (3% of a mean formation energy) in 6 of them, by at most 0.8 eV. The larger ones among them had had about 50 to 65 starts on PET-MAD, where later ones have 112."], "first_starts_that_became_something_else_on_PET-MAD": {"CC(O)CC(CF)O* + F*": 10, "CCCC(CF2)O* + O*": 8, "cyclo[C(C(CF2)(O))C(O)C]*": 4, "CCCC(CF)O* + F* + O*": 2, "others": 18}, "formation_energy_eV": {"reaction": "5 CH4(g) + 2 H2O(g) + 2 HF(g) → CC(O)CC(CF2)O* + 13 H2(g)", "rev-vdW-DF2": 7.55, "r²SCAN+rVV10": 8.43, "optB88-vdW": 6.99, "RPBE": 9.93, "range": "2.94 eV, 36% of their mean size (1.44 eV without RPBE)", "signs": "agree"}, "in_rev-vdW-DF2": {"bonded": "C to 2 Al and 1 Cu; O to 1 Al (×2); C to 1 Al (×2)", "bonds_to_the_slab_Å": {"C1–Al(s)": [1.95, 1.96], "C1–Cu(s)": [2.03], "O3–Al(s)": [1.82], "C4–Al(s)": [1.96], "O6–Al(s)": [1.8], "C7–Al(s)": [2.07]}, "own_bonds_Å": {"C1–C2": 1.41, "C2–O3": 1.34, "C2–C4": 1.46, "C4–C5": 1.38, "C5–O6": 1.34, "C5–C7": 1.5, "C7–F8": 1.38, "C7–F9": 1.4}, "bader_charge_e": -4.42, "bader_charges_e": {"C1": -1.52, "C2": 0.59, "O3": -1.33, "C4": -0.66, "C5": 0.57, "O6": -1.32, "C7": 0.54, "F8": -0.64, "F9": -0.65}, "work_function_eV": {"clean": 4.06, "with_it": 4.72}, "d_band_centre_of_the_bonded_atoms_when_clean_eV": -3.8, "largest_move_of_a_slab_atom_Å": 1.28, "poses_and_their_eV_above_it_on_the_structures_mesh": [["C to 2 Al and 1 Cu; O to 1 Al (×2); C to 1 Al (×2)", 0.0], ["C to 2 Al and 1 Cu; O to 1 Al (×2); C to 1 Al (×2)", 0.13]], "structure_Å": "C1 0.00 0.00 0.82; C2 1.23 0.02 1.51; O3 1.94 -1.10 1.71; C4 1.89 1.26 1.88; C5 1.19 2.43 2.12; O6 -0.13 2.63 2.05; C7 1.94 3.72 2.23; F8 1.31 4.62 3.06; F9 3.22 3.52 2.76; Cu(s) 0.71 -0.11 -1.07; Al(s) -1.43 -1.18 0.20; Al(s) -0.93 1.73 0.72; Al(s) 1.82 -2.23 0.28; Al(s) 3.61 1.31 0.94; Al(s) 2.18 4.39 0.29"}, "notes_on_the_results": {"doubts": ["It moves an atom of the slab by 1.28 Å, so it doesn't simply lie on the face as that was cut."]}, "run_times": ["a search for a fragment's poses with the learned potential PET-MAD (97 atoms): 836 s on 16 vCPUs (AMD EPYC).", "relaxations with a learned potential, and not DFT (97 atoms): 34 s on one shared H100.", "rev-vdW-DF2 relaxation of a slab, 5 runs (88 to 97 atoms): 45 to 287 s each on 16 vCPUs (AMD EPYC).", "rev-vdW-DF2 single point on a slab, with a search for lower electronic states, 3 runs (88 to 97 atoms): 29 to 252 s each on 16 vCPUs (AMD EPYC).", "r²SCAN+rVV10 single point on a slab, with a search for lower electronic states, 2 runs (88 to 97 atoms): 112 to 175 s each on 16 vCPUs (AMD EPYC).", "optB88-vdW single point on a slab, with a search for lower electronic states, 2 runs (88 to 97 atoms): 32 to 79 s each on 16 vCPUs (AMD EPYC).", "RPBE single point on a slab, with a search for lower electronic states, 2 runs (88 to 97 atoms): 34 to 52 s each on 16 vCPUs (AMD EPYC).", "rev-vdW-DF2 force constants of an adsorbate by finite differences in the DFT code, 2 runs (97 atoms): 714 to 748 s each on 16 vCPUs (AMD EPYC)."]}